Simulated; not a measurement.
{"material": "amorphous Si₆₀B₂₉Sr₁₁ oxide", "family": "silicate glasses and oxynitrides", "design": {"base": "Si", "second": "B", "second_percent": 29, "third": "Sr", "third_percent": 11, "fourth": null, "fourth_percent": 0, "nitrogen": 0}, "nominal_atomic_percent": {"B": 10.56, "O": 63.57, "Si": 21.86, "Sr": 4.01}, "method": "One cell of this glass, which learned potentials quenched from the melt and DFT then relaxed. One cell's values scatter about the glass's. Springs kept the hot anions from pairing. So fast a quench leaves more disorder than a real glass has, and the composition may really crystallise or unmix. VASP then calculated the cells in r²SCAN+rVV10 at one k-point, without spin. A cell counts as relaxed if no force is over 0.15 eV/Å. A learned potential proposes how the ions follow a strain or a field, and directions in which it slides are pinned. That can leave one cell's modulus a fifth too high. The moduli are Voigt's averages, an upper bound. Neighbours are counted within 1.32 times the cation's usual distance to its three nearest anions, and their means are over the cations. The mean bond length averages each kind of bond's median. The formation energy is from the elements' crystals and molecules, whose runs had their own cutoff and k-meshes, with no correction. The electrons' responses are plain r²SCAN's. The spectrum is of independent electrons on a finer mesh, with the empty bands raised by HSE06's shift. Tauc's line is fitted where α is 30,000 to 200,000 per cm, and no gap is given where it ends well below the cells' lowest transitions. The index is at 633 nm, from ε∞ in a finite field, with that spectrum's dispersion.", "check_against_measurements": {"summary": "Against measurements on dense films and bulk glasses of oxides and oxynitrides, this method's mean error, and its root-mean-square error in a change, were: density 1% low and 5% (45 cases); Young's modulus 18% low and 21% (29 cases); index 1% high and 3% (34 cases); dielectric constant κ 3% low and 37% (76 cases); Tauc gap 13% low and 23% (31 cases, and 1 with no value). Over amorphous materials of all sorts, they were 1% high and 2% for 50 bond lengths, and 1% high and 13% for 53 coordination numbers. No formation energy or thermal conductivity was compared.", "properties": {"density": {"bar": "met", "least_change_taken_as_resolved": "12%"}, "Young's modulus": {"bar": "missed, with an error in a change of 21% (23% among films), against a bar of 11% and 64% for predicting no change", "least_change_taken_as_resolved": "26%"}, "refractive index": {"bar": "missed, with an error in a change of 4.1% among films, against a bar of 3.5% and 19% for predicting no change", "least_change_taken_as_resolved": "7%"}, "dielectric constant κ": {"bar": "missed, with an error in a change of 37% (45% among films), against a bar of 15% and 90% for predicting no change", "least_change_taken_as_resolved": "45%"}, "Tauc gap": {"bar": "missed, with an error in a change of 23%, against a bar of 9% and 39% for predicting no change", "least_change_taken_as_resolved": "26%"}, "mean bond length": {"bar": "missed, with an error in a change of 2.7% among films, against a bar of 2% and 22% for predicting no change", "least_change_taken_as_resolved": "4%"}, "mean coordination number": {"bar": "missed, with an error in a change of 13% (15% among films), against a bar of 10% and 69% for predicting no change", "least_change_taken_as_resolved": "17%"}}}, "atoms_in_the_cell": {"B": 10, "O": 63, "Si": 22, "Sr": 4}, "density_g_per_cm3": 2.605, "youngs_modulus_gpa": 69.093, "mean_coordination": 4.167, "mean_bond_length_angstrom": 1.786, "formation_energy_ev_per_atom": -2.917, "static_dielectric_constant": 5.026, "refractive_index": 1.533, "tauc_gap_ev": 7.552, "bulk_modulus_gpa": 37.828, "shear_modulus_gpa": 28.895, "electronic_dielectric_constant": 2.322, "hse06_gap_between_levels_at_gamma_ev": 5.815, "failures": [], "structure_from_the_learned_potential": {"cubic_cell_side_angstrom": 11.102, "positions_angstrom": {"B": [[2.847, 5.968, 7.486], [8.152, 3.354, 2.306], [4.99, 6.618, 3.206], [4.386, 9.323, 4.293], [10.445, 10.83, 4.92], [9.429, 7.968, 9.124], [4.195, 3.844, 6.82], [8.192, 0.696, 4.09], [4.134, 4.925, 0.606], [6.874, 4.989, 3.543]], "O": [[8.081, 2.41, 1.324], [3.78, 6.938, 3.726], [5.343, 8.641, 5.051], [2.85, 1.106, 9.276], [4.304, 5.767, 10.656], [6.618, 10.443, 9.589], [1.304, 7.427, 4.011], [1.257, 0.625, 0.247], [0.123, 9.454, 0.147], [7.98, 8.574, 5.41], [9.097, 8.328, 7.801], [5.443, 4.342, 6.493], [5.978, 0.921, 7.487], [5.64, 7.836, 9.759], [10.643, 7.227, 9.191], [3.125, 9.488, 4.597], [9.49, 0.518, 4.292], [9.935, 4.007, 5.584], [7.425, 1.817, 4.426], [3.857, 6.752, 8.226], [6.133, 5.432, 8.786], [10.34, 5.824, 3.686], [8.502, 1.83, 9.887], [5.06, 0.687, 4.997], [10.261, 8.427, 2.95], [9.651, 2.359, 7.591], [2.583, 6.642, 6.159], [4.801, 3.729, 0.762], [3.146, 2.945, 2.671], [8.393, 0.104, 7.875], [4.093, 9.916, 9.649], [4.836, 9.783, 3.031], [10.421, 7.629, 5.587], [5.659, 5.558, 3.721], [6.515, 6.786, 6.594], [0.452, 5.212, 10.459], [10.057, 10.115, 6.077], [2.165, 4.947, 4.036], [3.201, 5.311, 1.546], [5.796, 9.453, 0.662], [1.63, 6.129, 8.307], [5.498, 7.378, 2.188], [3.273, 8.645, 1.151], [10.619, 0.41, 9.297], [10.396, 2.981, 0.153], [10.409, 4.777, 8.079], [8.733, 8.296, 10.172], [6.403, 9.424, 7.262], [3.177, 4.58, 7.299], [1.805, 9.792, 8.567], [3.631, 11.005, 7.124], [7.295, 10.926, 3.436], [7.886, 5.24, 4.416], [3.987, 2.491, 6.627], [0.587, 10.755, 4.517], [1.924, 3.088, 10.749], [9.302, 3.541, 3.011], [7.96, 4.511, 7.212], [5.45, 1.692, 2.543], [9.746, 0.446, 0.635], [0.912, 4.18, 1.805], [7.041, 4.133, 2.489], [3.708, 1.362, 0.647]], "Si": [[10.755, 7.353, 3.992], [0.625, 3.873, 0.238], [4.987, 6.424, 9.329], [5.544, 9.391, 10.159], [6.54, 5.286, 7.218], [11.017, 10.953, 10.8], [4.741, 8.796, 1.741], [0.204, 5.781, 8.93], [2.341, 4.345, 2.555], [4.33, 2.447, 1.674], [6.858, 10.768, 8.024], [9.324, 1.171, 8.634], [9.171, 1.938, 0.251], [9.449, 3.901, 7.127], [9.4, 4.64, 4.212], [4.662, 1.041, 6.546], [9.351, 8.665, 6.264], [2.502, 6.448, 4.574], [2.442, 1.554, 10.755], [6.516, 8.321, 6.075], [3.077, 10.726, 8.646], [6.112, 0.966, 3.808]], "Sr": [[1.535, 9.203, 6.255], [1.973, 8.045, 10.245], [8.693, 9.151, 1.24], [1.515, 9.718, 2.575]]}}, "structure_relaxed_by_dft": {"cubic_cell_side_angstrom": 10.994, "positions_angstrom": {"B": [[2.897, 5.917, 7.464], [7.952, 3.245, 2.27], [4.909, 6.632, 3.242], [4.341, 9.361, 4.348], [10.41, 10.776, 4.876], [9.32, 7.863, 9.036], [4.211, 3.784, 6.723], [8.121, 0.552, 3.93], [4.085, 4.847, 0.616], [6.732, 4.904, 3.54]], "O": [[7.885, 2.362, 1.229], [3.674, 6.904, 3.706], [5.212, 8.558, 5.061], [2.73, 1.12, 9.116], [4.275, 5.729, 10.589], [6.729, 10.358, 9.538], [1.237, 7.365, 4.042], [1.159, 0.641, 0.213], [0.088, 9.327, 0.158], [7.839, 8.629, 5.376], [8.928, 8.317, 7.755], [5.493, 4.254, 6.497], [5.83, 0.934, 7.508], [5.618, 7.803, 9.793], [10.579, 7.195, 8.975], [3.054, 9.454, 4.455], [9.422, 0.467, 4.205], [9.929, 4.033, 5.448], [7.235, 1.545, 4.269], [3.955, 6.702, 8.132], [6.201, 5.416, 8.777], [10.161, 5.811, 3.48], [8.404, 1.831, 9.657], [5.06, 0.452, 4.975], [10.153, 8.477, 3.001], [9.671, 2.317, 7.404], [2.542, 6.603, 6.163], [4.735, 3.644, 0.739], [3.119, 2.859, 2.671], [8.288, 0.139, 7.617], [4.173, 9.958, 9.572], [4.944, 9.939, 3.112], [10.177, 7.442, 5.552], [5.547, 5.536, 3.705], [6.499, 6.72, 6.536], [0.387, 5.247, 10.443], [10.056, 9.975, 5.999], [2.119, 4.873, 4.053], [3.145, 5.232, 1.557], [5.823, 9.503, 0.724], [1.755, 6.051, 8.387], [5.469, 7.476, 2.307], [3.288, 8.773, 1.259], [10.484, 0.32, 9.118], [10.218, 2.977, 0.119], [10.479, 4.681, 7.974], [8.636, 8.063, 10.126], [6.236, 9.338, 7.268], [3.206, 4.529, 7.218], [1.846, 9.598, 8.572], [3.534, 10.87, 7.02], [7.359, 10.614, 3.174], [7.784, 5.18, 4.362], [3.966, 2.458, 6.399], [0.689, 10.823, 4.552], [1.847, 3.103, 10.613], [9.131, 3.455, 2.935], [8.01, 4.505, 7.162], [5.364, 1.494, 2.438], [9.565, 0.423, 0.546], [0.862, 4.082, 1.841], [6.829, 3.985, 2.532], [3.6, 1.316, 0.592]], "Si": [[10.59, 7.299, 3.958], [0.553, 3.861, 0.264], [5.021, 6.386, 9.296], [5.583, 9.377, 10.109], [6.57, 5.233, 7.199], [10.852, 10.808, 10.646], [4.768, 8.891, 1.811], [0.265, 5.742, 8.867], [2.299, 4.254, 2.576], [4.279, 2.346, 1.641], [6.783, 10.694, 7.954], [9.246, 1.15, 8.428], [8.999, 1.922, 0.166], [9.486, 3.876, 7.0], [9.295, 4.597, 4.085], [4.603, 0.99, 6.438], [9.227, 8.599, 6.213], [2.434, 6.382, 4.579], [2.345, 1.564, 10.603], [6.415, 8.262, 6.07], [3.061, 10.616, 8.573], [5.973, 0.541, 3.597]], "Sr": [[1.545, 9.148, 6.223], [1.978, 7.923, 10.288], [8.569, 9.061, 1.259], [1.419, 9.785, 2.557]]}}, "run_times": ["melt and quench on the learned potential PET-MAD-S 1.6 (with VASP's single points, to correct its pressure), 6 runs (96 to 104 atoms): 6,778 to 15,540 s each on 4 vCPUs (AMD EPYC).", "r²SCAN+rVV10 relaxation in VASP, 6 runs (96 to 104 atoms): 250 to 1,579 s each on 16 vCPUs (AMD EPYC, Intel Xeon).", "r²SCAN response to a field in VASP, 4 runs (96 to 104 atoms): 761 to 1,957 s each on 16 vCPUs (AMD EPYC, Intel Xeon).", "r²SCAN response to a field in VASP (again, by damped steps, as the Born charges had missed their sum rule), 3 runs (96 to 99 atoms): 1,104 to 2,058 s each on 16 vCPUs (AMD EPYC, Intel Xeon).", "r²SCAN+rVV10 force constants in VASP, 4 runs (96 to 104 atoms): 449 to 622 s each on 16 vCPUs (AMD EPYC, Intel Xeon).", "r²SCAN+rVV10 elastic constants in VASP, 6 runs (96 to 104 atoms): 616 to 1,797 s each on 16 vCPUs (AMD EPYC, Intel Xeon).", "HSE06 levels in VASP, 4 runs (96 to 104 atoms): 88 to 284 s each on 16 vCPUs (AMD EPYC, Intel Xeon).", "r²SCAN optical spectrum in VASP, 4 runs (96 to 104 atoms): 448 to 864 s each on 16 vCPUs (AMD EPYC, Intel Xeon)."]}